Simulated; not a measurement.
{"formula": "AgSeS2O8", "space_group": "C2/m", "property": "surface energy and band edges", "of": {"face": "(0 0 1)", "termination": "half a plane of Se, with O at 0.63 Å beneath it as cut"}, "method": {"name": "r²SCAN+rVV10 on a slab", "program": "dft"}, "notes": ["The cut leaves half of one plane on each side, and a face that ends in a whole plane can have very different values.", "The cut breaks 8.9 Se–O (2.06 Å) bonds per nm², for the two new faces together.", "The slab is bare and stoichiometric. A learned potential (PET-OMat) chose its cut and starting positions, from which r²SCAN+rVV10 relaxed it, with its middle held.", "The remaining notes are on the crystal's structure and ground state.", "Where the moments lie on non-metals, the gap in r²SCAN+rVV10 can be far narrower than a hybrid functional's.", "r²SCAN+rVV10 can choose the wrong magnetic order, or give one to a crystal that really has none."], "caution": "Some of these results are doubtful; see the notes after them.", "values": {"surface_energy_J_per_m2": null, "ionisation_energy_eV": null, "electron_affinity_eV": null}, "structure": {"cell": {"a": 8.766, "b": 5.104, "c": 7.324, "beta": 100.25}, "sites": [["Ag", "2a", 0, 0, 0], ["Se", "2c", 0, 0, 0.5], ["S", "4i", 0.3748, 0, 0.263], ["O", "4i", 0.2907, 0, 0.0751], ["O", "4i", 0.2886, 0, 0.4125], ["O", "8j", 0.0148, 0.2608, 0.7162]], "relaxed_in": "r²SCAN+rVV10", "starting_structure": "a calculated one from the Alexandria database", "slab": {"atoms": 72, "thickness_A": 21.6, "surface_cell": {"a": 5.07, "b": 8.82, "gamma": 89.6}}}, "ground_state": {"method": "r²SCAN+rVV10", "program": "dft", "energy_above_hull_meV_per_atom": 111, "magnetic_order": "antiferromagnetic"}, "notes_on_the_results": {"notes": ["More than 3.5 Å below the face, neighbouring atoms move 0.5 Å against each other as the slab relaxes, so it may no longer be a piece of this crystal. So its figures are unreliable, and none is given as a value.", "The remaining notes are on the crystal's structure and ground state.", "The crystal's relaxation moved far from the starting structure.", "The crystal's strongest bonds, judged by their lengths, formed layers before its relaxation, and now form a three-dimensional network."], "on_the_method": {"known_error": "None applies, since it gives no value."}}, "run_times": {"this_property": ["The learned potential PET-OMat, first guess at the structure, which DFT may not use (24 atoms): 8 s on 4 vCPUs (Intel Xeon).", "The learned potential PET-OMat, screening and relaxations of candidate slabs, 4 runs: from 4.5 min (at most 96 atoms, 1 face) to 15 min (at most 96 atoms, 11 faces) on 16 vCPUs (AMD EPYC), summing to 33 min.", "r²SCAN+rVV10 relaxation in a fixed cell, 11 runs (spin-polarised, cell with vacuum): from 3.5 min (96 atoms, 6 k-points, 11 steps) to 22 min (120 atoms, 9 k-points, 27 steps) on 16 vCPUs, summing to 2.0 h.", "r²SCAN+rVV10 single point, 18 runs (spin-polarised): from 13 s (24 atoms, 108 k-points) to 16 min (120 atoms, 42 k-points, cell with vacuum) on 16 vCPUs, summing to 51 min.", "r²SCAN+rVV10 single point with band energies, 7 runs (spin-polarised): from 8 s (24 atoms, 24 k-points, bands at 1 k-point) to 7.7 min (72 atoms, 24 k-points, bands at 29 k-points, cell with vacuum) on 16 vCPUs, summing to 30 min.", "HSE06 single point with band energies (24 atoms, 24 k-points, bands at 2 k-points, spin-polarised): 54 s on 16 vCPUs (AMD EPYC).", "HSE06 single point (96 atoms, 4 k-points, spin-polarised, cell with vacuum): 4.9 min on 16 vCPUs (AMD EPYC).", "Together these used 64 vCPU-hours.", "These runs were for 6 cuts of its faces together."]}}